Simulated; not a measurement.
{"formula": "MnFe2", "space_group": "C2/m", "property": "magnetic moments under pressure", "method": {"name": "r²SCAN, from cells of slightly less and more volume with the shape and atoms relaxed, at 0 K", "program": "dft", "known_error": "In our tests of r²SCAN on three strongly magnetic metals, the net moment's fall with pressure was within 12% of the measured one in two of them, but three times too small in YFe₂, and in 29 crystals whose d ln m/d ln V was 1 or more, another meta-GGA found no magnetic order in half, and typically differed by a factor of two in the rest."}, "notes": ["r²SCAN can give V, Cr or Mn moments that are too large, or that the real metal lacks, and may then make it far too soft. In one test, on ten metals in which a third or more of the atoms were of those elements and had at least 1 μB, three bulk moduli were 24 to 43% below the measured ones, and the rest within 18%.", "The remaining notes are on the crystal's structure and ground state.", "r²SCAN puts the magnetic metals Cr, Fe and Co too low in energy beside many of their compounds, so one that has been made can seem unstable, most of all where that element is among its competing phases.", "r²SCAN can give a metal moments that are too large, or that the real one lacks, and can choose the wrong order.", "r²SCAN's large moments on Mn made several metals' volumes over 5% too large in our tests."], "caution": "The crystal's structure or ground state is in some doubt; see the notes after the results.", "values": {"log_moment_slope_with_log_volume": 0.89, "hydrostatic_bulk_modulus_GPa": 110}, "structure": {"cell": {"a": 8.894, "b": 3.026, "c": 5.768, "beta": 107.86}, "sites": [["Mn", "4i", 0.1624, 0, 0.0779], ["Fe", "4i", 0.1657, 0, 0.5779], ["Fe", "4i", 0.498, 0, 0.2653]], "relaxed_in": "r²SCAN", "starting_structure": "a calculated one from the Alexandria database"}, "ground_state": {"method": "r²SCAN", "program": "dft", "energy_above_hull_meV_per_atom": 72, "magnetic_order": "antiferromagnetic"}, "notes_on_the_results": {"notes": ["With 2% less and more volume (steps of 0.02 in ln V), and the shape and atoms relaxed, in the same magnetic order, the pressure changes by +2.30 and −2.10 GPa, which is a bulk modulus of 110 GPa. Each 1% of volume changes a by 0.26%, b by 0.47% and c by 0.28%, and the angles too.", "The integral of the spin density's size, which is 3.07 μB per atom, changes by −1.82% when squeezed and by +1.75% when stretched, so d ln m/d ln V is 0.89.", "The remaining notes are on the crystal's structure and ground state.", "The crystal's relaxation moved far from the starting structure."]}, "run_times": {"this_property": ["r²SCAN relaxation in a fixed cell, 9 runs (12 atoms, 735 k-points, spin-polarised): from 25 s (3 steps) to 73 s (4 steps) on 16 vCPUs, summing to 6.8 min."]}}